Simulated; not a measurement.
{"series": "The ions of TiH₄₋ₙClₙ, in the gas", "what_changes": "the number of H ligands that Cl replaces, n", "about": "These values are gathered from the members' own records, and the series may have further members that aren't given here. A pair of members is compared in the methods that have both. The methods disagree on it if two put it in opposite orders, each by more than any stated margin, and it's otherwise too close to tell if one is within that margin. Signs are counted likewise. A percentage is null where the mean size is within the margin. Agreement between methods doesn't show that they're right.", "quantities": [{"quantity": "the vertical ionisation energy, in eV", "methods_and_checks": ["Single points in PySCF, in a triple-zeta basis with diffuse functions (quadruple zeta for CCSD(T)), on ωB97X-D3(BJ) structures, with a shared spin–orbit shift and, unless the value is vertical, zero-point energy. A member may never have been made. The check that follows covers only the members that are marked as within it. On 24 measured vertical ionisation energies of transition metals' compounds (d⁰ and d¹⁰ halides and oxides, metallocenes and two carbonyls), ωB97M-V is off by a mean of 0.22 eV (2.3%), which passes the limit of 5% that was set beforehand, as do its trends."], "members": [{"member": "TiH4", "note": "In the reference determinant of B2GP-PLYP-D3(BJ), TiH4⁺ at the neutral's structure is a mixture of spins (⟨S²⟩ is 1.11, against 0.75 for a pure doublet), which makes B2GP-PLYP-D3(BJ) less sure.", "ωB97M-V": 11.29, "PBE0-D3(BJ)": 11.07, "r²SCAN-D4": 11.02, "B2GP-PLYP-D3(BJ)": 11.49, "CCSD(T)": 11.23}, {"member": "TiH3Cl", "ωB97M-V": 11.52, "PBE0-D3(BJ)": 11.25, "r²SCAN-D4": 11.12, "B2GP-PLYP-D3(BJ)": 11.43, "CCSD(T)": 11.38}, {"member": "TiH2Cl2", "ωB97M-V": 11.74, "PBE0-D3(BJ)": 11.44, "r²SCAN-D4": 11.26, "B2GP-PLYP-D3(BJ)": 11.54, "CCSD(T)": 11.53}, {"member": "TiHCl3", "ωB97M-V": 11.96, "PBE0-D3(BJ)": 11.58, "r²SCAN-D4": 11.38, "B2GP-PLYP-D3(BJ)": 11.85, "CCSD(T)": 11.98}, {"member": "TiCl4", "note": "It's within the check.", "ωB97M-V": 11.83, "PBE0-D3(BJ)": 11.47, "r²SCAN-D4": 11.17, "B2GP-PLYP-D3(BJ)": 11.67, "CCSD(T)": 11.81}], "agreement": {"margin": 0.05, "all methods": {"on_each_member's_sign": {"agree": 5, "disagree": 0}, "on_each_pair's_order": {"agree": 6, "disagree": 2, "too_close_to_tell": 2}}, "PBE0-D3(BJ) against ωB97M-V": {"on_each_member's_sign": {"agree": 5, "disagree": 0}, "on_each_pair's_order": {"agree": 9, "disagree": 0, "too_close_to_tell": 1}, "mean_difference": -0.306, "mean_absolute_difference_as_percent_of_the_mean_size": 2.6, "mean_absolute_difference_in_changes_between_members_as_percent_of_their_mean_size": 24.8}, "r²SCAN-D4 against ωB97M-V": {"on_each_member's_sign": {"agree": 5, "disagree": 0}, "on_each_pair's_order": {"agree": 8, "disagree": 1, "too_close_to_tell": 1}, "mean_difference": -0.478, "mean_absolute_difference_as_percent_of_the_mean_size": 4.1, "mean_absolute_difference_in_changes_between_members_as_percent_of_their_mean_size": 58.2}, "B2GP-PLYP-D3(BJ) against ωB97M-V": {"on_each_member's_sign": {"agree": 5, "disagree": 0}, "on_each_pair's_order": {"agree": 8, "disagree": 1, "too_close_to_tell": 1}, "mean_difference": -0.072, "mean_absolute_difference_as_percent_of_the_mean_size": 1.3, "mean_absolute_difference_in_changes_between_members_as_percent_of_their_mean_size": 52.7}, "CCSD(T) against ωB97M-V": {"on_each_member's_sign": {"agree": 5, "disagree": 0}, "on_each_pair's_order": {"agree": 10, "disagree": 0}, "mean_difference": -0.082, "mean_absolute_difference_as_percent_of_the_mean_size": 0.8, "mean_absolute_difference_in_changes_between_members_as_percent_of_their_mean_size": 35.2}}}, {"quantity": "the adiabatic ionisation energy, in eV", "methods_and_checks": ["Single points in PySCF, in a triple-zeta basis with diffuse functions (quadruple zeta for CCSD(T)), on ωB97X-D3(BJ) structures, with a shared spin–orbit shift and, unless the value is vertical, zero-point energy. A member may never have been made. Each ion has the lowest form that any start reached. Other isomers weren't searched for, and may lie lower. The check that follows covers only the members that are marked as within it. On 23 measured adiabatic ionisation energies of transition metals' compounds (small oxides, carbonyls, Cp compounds and three monofluorides), ωB97M-V is off by a mean of 0.22 eV (2.9%), which passes the limit of 5% that was set beforehand, as do its trends."], "members": [{"member": "TiH4", "note": "TiH4⁺ has 2 new H–H contacts at a bonding distance (0.81 Å). So this value isn't comparable with an intact ion's. ωB97M-V is 0.39 eV from CCSD(T) for this value, so the main value is unsure. In ωB97M-V, TiH4⁺ is a mixture of spins (⟨S²⟩ is 1.00, against 0.75 for a pure doublet), and no energy is corrected for that. Its own record has more doubts.", "ωB97M-V": 7.27, "PBE0-D3(BJ)": 7.21, "r²SCAN-D4": 7.54, "B2GP-PLYP-D3(BJ)": 7.34, "CCSD(T)": 7.67}, {"member": "TiH3Cl", "note": "TiH3Cl⁺ has 1 new H–H contact at a bonding distance (0.77 Å). So this value isn't comparable with an intact ion's.", "ωB97M-V": 7.72, "PBE0-D3(BJ)": 7.66, "r²SCAN-D4": 7.85, "B2GP-PLYP-D3(BJ)": 7.75, "CCSD(T)": 7.87}, {"member": "TiH2Cl2", "note": "TiH2Cl2⁺ has 1 new H–H contact at a bonding distance (0.77 Å). So this value isn't comparable with an intact ion's.", "ωB97M-V": 7.83, "PBE0-D3(BJ)": 7.75, "r²SCAN-D4": 7.92, "B2GP-PLYP-D3(BJ)": 7.84, "CCSD(T)": 7.99}, {"member": "TiHCl3", "note": "TiHCl3⁺ has 1 stretched or broken Ti–H bond (2.97 Å) and 1 new Cl–H contact at a bonding distance (1.29 Å). So this value isn't comparable with an intact ion's.", "ωB97M-V": 8.94, "PBE0-D3(BJ)": 8.97, "r²SCAN-D4": 9.29, "B2GP-PLYP-D3(BJ)": 9.19, "CCSD(T)": 9.28}, {"member": "TiCl4", "ωB97M-V": 11.32, "PBE0-D3(BJ)": 11.15, "r²SCAN-D4": 11.11, "B2GP-PLYP-D3(BJ)": 11.29, "CCSD(T)": 11.39}], "agreement": {"margin": 0.05, "all methods": {"on_each_member's_sign": {"agree": 5, "disagree": 0}, "on_each_pair's_order": {"agree": 10, "disagree": 0}}, "PBE0-D3(BJ) against ωB97M-V": {"on_each_member's_sign": {"agree": 5, "disagree": 0}, "on_each_pair's_order": {"agree": 10, "disagree": 0}, "mean_difference": -0.068, "mean_absolute_difference_as_percent_of_the_mean_size": 0.9, "mean_absolute_difference_in_changes_between_members_as_percent_of_their_mean_size": 4.5}, "r²SCAN-D4 against ωB97M-V": {"on_each_member's_sign": {"agree": 5, "disagree": 0}, "on_each_pair's_order": {"agree": 10, "disagree": 0}, "mean_difference": 0.126, "mean_absolute_difference_as_percent_of_the_mean_size": 2.4, "mean_absolute_difference_in_changes_between_members_as_percent_of_their_mean_size": 13.9}, "B2GP-PLYP-D3(BJ) against ωB97M-V": {"on_each_member's_sign": {"agree": 5, "disagree": 0}, "on_each_pair's_order": {"agree": 10, "disagree": 0}, "mean_difference": 0.066, "mean_absolute_difference_as_percent_of_the_mean_size": 0.9, "mean_absolute_difference_in_changes_between_members_as_percent_of_their_mean_size": 6.7}, "CCSD(T) against ωB97M-V": {"on_each_member's_sign": {"agree": 5, "disagree": 0}, "on_each_pair's_order": {"agree": 10, "disagree": 0}, "mean_difference": 0.224, "mean_absolute_difference_as_percent_of_the_mean_size": 2.6, "mean_absolute_difference_in_changes_between_members_as_percent_of_their_mean_size": 9.1}}}, {"quantity": "the adiabatic electron affinity, in eV", "methods_and_checks": ["Single points in PySCF, in a triple-zeta basis with diffuse functions (quadruple zeta for CCSD(T)), on ωB97X-D3(BJ) structures, with a shared spin–orbit shift and, unless the value is vertical, zero-point energy. A member may never have been made. Each ion has the lowest form that any start reached. Other isomers weren't searched for, and may lie lower. The check that follows covers only the members that are marked as within it. On 36 measured adiabatic electron affinities of transition metals' compounds (mostly oxides and carbonyls, with only two halides), ωB97M-V is off by a mean of 0.20 eV (9.8%), which passes the limit of 12% that was set beforehand, as do its trends."], "members": [{"member": "TiH4", "note": "It's within the check.", "ωB97M-V": 1.79, "PBE0-D3(BJ)": 1.72, "r²SCAN-D4": 1.55, "B2GP-PLYP-D3(BJ)": 1.63, "CCSD(T)": 1.69}, {"member": "TiH3Cl", "ωB97M-V": 2.11, "PBE0-D3(BJ)": 2.01, "r²SCAN-D4": 1.79, "B2GP-PLYP-D3(BJ)": 1.91, "CCSD(T)": 1.94}, {"member": "TiH2Cl2", "ωB97M-V": 2.43, "PBE0-D3(BJ)": 2.3, "r²SCAN-D4": 2.06, "B2GP-PLYP-D3(BJ)": 2.19, "CCSD(T)": 2.22}, {"member": "TiHCl3", "ωB97M-V": 2.7, "PBE0-D3(BJ)": 2.51, "r²SCAN-D4": 2.2, "B2GP-PLYP-D3(BJ)": 2.37, "CCSD(T)": 2.4}, {"member": "TiCl4", "note": "ωB97M-V is 0.38 eV from CCSD(T) for this value, so the main value is unsure. CCSD(T) is unsure, since its triples move it by 0.69 eV for this value.", "ωB97M-V": 3.11, "PBE0-D3(BJ)": 2.84, "r²SCAN-D4": 2.45, "B2GP-PLYP-D3(BJ)": 2.64, "CCSD(T)": 2.73}], "agreement": {"margin": 0.05, "all methods": {"on_each_member's_sign": {"agree": 5, "disagree": 0}, "on_each_pair's_order": {"agree": 10, "disagree": 0}}, "PBE0-D3(BJ) against ωB97M-V": {"on_each_member's_sign": {"agree": 5, "disagree": 0}, "on_each_pair's_order": {"agree": 10, "disagree": 0}, "mean_difference": -0.152, "mean_absolute_difference_as_percent_of_the_mean_size": 6.3, "mean_absolute_difference_in_changes_between_members_as_percent_of_their_mean_size": 15.2}, "r²SCAN-D4 against ωB97M-V": {"on_each_member's_sign": {"agree": 5, "disagree": 0}, "on_each_pair's_order": {"agree": 10, "disagree": 0}, "mean_difference": -0.418, "mean_absolute_difference_as_percent_of_the_mean_size": 17.2, "mean_absolute_difference_in_changes_between_members_as_percent_of_their_mean_size": 31.6}, "B2GP-PLYP-D3(BJ) against ωB97M-V": {"on_each_member's_sign": {"agree": 5, "disagree": 0}, "on_each_pair's_order": {"agree": 10, "disagree": 0}, "mean_difference": -0.28, "mean_absolute_difference_as_percent_of_the_mean_size": 11.5, "mean_absolute_difference_in_changes_between_members_as_percent_of_their_mean_size": 23.2}, "CCSD(T) against ωB97M-V": {"on_each_member's_sign": {"agree": 5, "disagree": 0}, "on_each_pair's_order": {"agree": 10, "disagree": 0}, "mean_difference": -0.232, "mean_absolute_difference_as_percent_of_the_mean_size": 9.6, "mean_absolute_difference_in_changes_between_members_as_percent_of_their_mean_size": 21.4}}}, {"quantity": "the peak of the total cross section for ionisation by electrons, in Å²", "methods_and_checks": ["The binary-encounter-Bethe (BEB) model, on PySCF's Hartree–Fock orbitals with its threshold moved to DFT's ionisation energy, or on G₀W₀'s levels from ωB97X-D3(BJ). Both have core potentials beyond Ne. On 1 measured peak cross section of a transition metal's compound, BEB on Hartree–Fock's levels is off by 0.30 Å² (2.0%), but that is too few to judge."], "members": [{"member": "TiH4", "BEB on Hartree–Fock's levels": 5.97, "BEB on G₀W₀'s levels": 5.9}, {"member": "TiH3Cl", "BEB on Hartree–Fock's levels": 7.99, "BEB on G₀W₀'s levels": 8.48}, {"member": "TiH2Cl2", "BEB on Hartree–Fock's levels": 9.98, "BEB on G₀W₀'s levels": 11.1}, {"member": "TiHCl3", "BEB on Hartree–Fock's levels": 12.1, "BEB on G₀W₀'s levels": 13.7}, {"member": "TiCl4", "BEB on Hartree–Fock's levels": 14.7, "BEB on G₀W₀'s levels": 16.5}], "agreement": {"BEB on G₀W₀'s levels against BEB on Hartree–Fock's levels": {"on_each_member's_sign": {"agree": 5, "disagree": 0}, "on_each_pair's_order": {"agree": 10, "disagree": 0}, "mean_difference": 0.988, "mean_absolute_difference_as_percent_of_the_mean_size": 10.0, "mean_absolute_difference_in_changes_between_members_as_percent_of_their_mean_size": 22.5}}}, {"quantity": "the mean static electronic polarisability, in Å³", "methods_and_checks": ["ωB97M-V without its VV10 term, in PySCF, with all electrons in x2c-TZVPPall and diffuse functions. The polarisability is the electronic part alone, from the dipole in small static fields. The check that follows covers only the members that are marked as within it. On 16 measured polarisabilities (of hydrides, halides, three metallocenes and OsO4), ωB97M-V is off by a mean of 0.31 Å³ (3.6%), which passes the limit of 6% that was set beforehand, as do its trends."], "members": [{"member": "TiH4", "ωB97M-V": 6.95}, {"member": "TiH3Cl", "ωB97M-V": 8.55}, {"member": "TiH2Cl2", "ωB97M-V": 10.2}, {"member": "TiHCl3", "ωB97M-V": 11.9}, {"member": "TiCl4", "ωB97M-V": 13.9}]}]}